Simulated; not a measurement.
{"formula": "In3GaN4", "space_group": "Cm", "property": "barrier to an ion's migration", "of": {"ion": "In", "charge": 3, "mechanism": "vacancy", "path": "the easiest"}, "method": {"name": "r²SCAN in a supercell, on paths from nudged elastic bands in the learned potential PET-MAD", "program": "The DFT code, with UPET 0.3.1 and ASE 3.30 for the paths", "known_error": "Ions with a charge of over 2, whose supercells err more, weren't tested against measurements, but plain r²SCAN missed 15 measured barriers of other vacancies by 0.12 eV on average."}, "caution": "The crystal's structure or ground state is in some doubt; see the notes after the results.", "values": {"barrier_eV": null}, "structure": {"cell": {"a": 12.681, "b": 3.449, "c": 5.992, "beta": 117.93}, "sites": [["In", "2a", 0, 0, 0], ["In", "2a", 0.2441, 0, 0.9068], ["In", "2a", 0.4888, 0, 0.4893], ["Ga", "2a", 0.7457, 0, 0.4176], ["N", "2a", 0.1947, 0, 0.2137], ["N", "2a", 0.4337, 0, 0.0975], ["N", "2a", 0.6827, 0, 0.6624], ["N", "2a", 0.9213, 0, 0.5933]], "relaxed_in": "r²SCAN", "starting_structure": "an ordered model of a disordered alloy, made by putting other elements into a structure from the Materials Project or the Crystallography Open Database and relaxing it with the learned potential PET-OMat"}, "ground_state": {"method": "r²SCAN", "program": "dft", "energy_above_hull_meV_per_atom": 47, "magnetic_order": "none"}, "notes_on_the_results": {"notes": ["No barrier is given, since with the charge of In as a simple ion, the vacancy's supercell has no gap left, so either that isn't its charge or the supercell is too small.", "The search ran in the learned potential PET-MAD, in a supercell of 64 atoms that repeats every 9.1 Å, with the crystal's lattice held. The vacancy is made by removing In³⁺, against a uniform background charge. A real vacancy may take a lower charge than that.", "As the potential relaxes it, without DFT, the vacancy is lowest at In2. It is 0.07 eV higher at In1 and 0.24 eV higher at In3. In r²SCAN, with the potential's correction for the cell's size, In2 is the lowest, and In1 is 0.09 eV higher.", "Energies are counted from the vacancy's lowest form, and the potential's values, with the same correction for the cell's size, are in brackets. Those come from structures that the potential relaxed and DFT didn't. The vacancy's hop calculated in r²SCAN is one from In2 to In2, of 3.45 Å along b, with its saddle at 1.21 eV (1.30).", "The potential's own energies, on structures that it relaxed and DFT didn't, give 1.30 eV. Taken as they stand, DFT's give a path along b at 1.21 eV, which includes −0.05 eV for the cell's size, from structures that the potential relaxed and DFT didn't. That figure fails a check, so it may be far off, and doesn't count as a value.", "In the supercell the potential has 1.35 eV for the saddle that limits its own easiest path, and on the same structures, with no atom moved, a second potential, PET-OMat, has 1.13 eV.", "The remaining notes are on the crystal's structure and ground state.", "Another structure of this formula, one from the Materials Project in space group P6_3mc, lies 26 meV per atom below the crystal.", "In r²SCAN, a gap as narrow as this crystal's is often half the real one, or less."]}, "run_times": {"this_property": ["The learned potential PET-MAD, relaxations and nudged elastic bands for a vacancy's hops (63 atoms, at least 9 paths, minima and saddles relaxed again with 319 atoms): 6.7 min on 16 vCPUs (AMD EPYC).", "The learned potential PET-MAD, finite-difference Hessian to precondition DFT's steps, 3 runs (63 atoms): 74 to 77 s each on 4 vCPUs (AMD EPYC), summing to 3.8 min.", "r²SCAN single point, 12 runs (63 atoms, 9 k-points, charged cell): 10 to 20 s each on 16 vCPUs (AMD EPYC), summing to 3.2 min.", "Together these used 2.9 vCPU-hours."]}}